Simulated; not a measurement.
{"formula": "LaHO", "space_group": "P4/nmm", "property": "elastic stiffness", "method": {"name": "r²SCAN, from the stresses under strains of about 1% with the atoms relaxed, at 0 K", "program": "dft", "known_error": "In our tests of r²SCAN on semiconductors and insulators without moments, the bulk modulus was typically 6% from the measured one (167 crystals), and the shear modulus 4%, mostly too high (57)."}, "notes": ["The constants are the independent ones, in Voigt's notation, with x along a and y in the plane of a and b.", "The first three moduli are a polycrystal's, as Hill's means of Reuss's and Voigt's bounds, and they give the sound speeds and the Debye temperature. The hydrostatic bulk modulus is a single crystal's, in the limit of zero pressure. The minimum conductivity is Cahill's estimate of what vibrations alone would carry in the same solid fully disordered, at high temperature, and isn't the crystal's.", "An elastically stable crystal can still have unstable vibrations.", "The remaining notes are on the crystal's structure and ground state.", "The gap in r²SCAN is typically 20 to 30% too narrow, by our tests."], "values": {"bulk_modulus_GPa": 102, "shear_modulus_GPa": 54.0, "young_modulus_GPa": 138, "poisson_ratio": 0.27, "elastically_stable": true, "elastic_constants_GPa": {"C11": 178, "C12": 65.5, "C13": 67.6, "C33": 159, "C44": 55.9, "C66": 53.8}, "density_g_per_cm3": 5.56, "hydrostatic_bulk_modulus_GPa": 102, "bulk_modulus_bounds_GPa": [102, 102], "shear_modulus_bounds_GPa": [53.9, 54.1], "universal_anisotropy_index": 0.02, "bulk_over_shear_modulus": 1.88, "young_moduli_along_x_y_z_GPa": [140, 140, 122], "linear_compressibilities_along_x_y_z_per_TPa": [3.09, 3.09, 3.66], "longitudinal_sound_speed_km_per_s": 5.59, "transverse_sound_speed_km_per_s": 3.12, "mean_sound_speed_km_per_s": 3.47, "debye_temperature_K": 414, "minimum_lattice_thermal_conductivity_W_per_m_K": 1.1}, "structure": {"origin_choice": 2, "cell": {"a": 8.074, "c": 5.713}, "sites": [["La", "2a", 0.75, 0.25, 0], ["La", "2c", 0.25, 0.25, 0.0581], ["La", "4e", 0, 0, 0.5], ["O", "8i", 0.25, 0.5139, 0.2588], ["H", "8i", 0.25, 0.0189, 0.7572]], "relaxed_in": "r²SCAN", "starting_structure": "a calculated one from the Materials Project"}, "ground_state": {"method": "r²SCAN", "program": "dft", "energy_above_hull_meV_per_atom": 0, "magnetic_order": "none"}, "run_times": {"this_property": ["r²SCAN relaxation in a fixed cell for the elastic constants, 4 runs (24 atoms, 48 k-points): from 14 s (3 steps) to 21 s (5 steps) on 16 vCPUs (AMD EPYC), summing to 69 s."]}}